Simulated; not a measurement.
{"formula": "TiPd4Al5", "space_group": "P4/mmm", "property": "optical response and colour of a metal", "method": {"name": "r²SCAN", "program": "dft", "known_error": "In our tests on 21 metals, its reflectance near 633 nm missed the measured one by 4 percentage points in the median, but by 19 to 28 in copper, TiN and AuAl₂, and in an earlier test by 38 in VN."}, "notes": ["The spectrum is that of independent particles, without local fields or spin–orbit coupling. The free electrons' damping isn't calculated, but taken as 0.1 eV. The transitions between bands are smeared by 0.1 eV, and their lifetimes, which would smooth peaks and dips, are left out.", "A reflectance is a flat surface's at normal incidence, and the colour is that of its mirror reflection in daylight. They and ε are means over polarisations. The film is free-standing and has that mean ε, and the sunlight is AM1.5G. The sphere is far smaller than the wavelength, and a value for a range is a mean over photon energy. The dip is the lowest clear local minimum from 390 to 750 nm, and its place is only rough.", "The lowest plasmon is taken as the first energy at which ε₁ rises through zero with an ε₂ under 2, or under 5 if that zero is sharp. The strongest peak of energy loss can lie far higher. Over 8 eV ε₁ often grazes zero, so the plasmon can be many eV wide, and another zero could have counted. Its energy hasn't been tested against measurement."], "values": {"unscreened_plasma_energy_of_free_electrons_eV": 5.21, "least_unscreened_plasma_energy_over_polarisations_eV": 4.88, "polarisation_of_plasmon_and_onset": "none, as they are those of the mean ε", "lowest_plasmon_eV": 17.77, "interband_onset_eV": null, "reflectance_percent": {"450 nm": 37, "550 nm": 59, "633 nm": 62, "650 nm": 63}, "permittivity_at_633_nm": {"ε1": -7.8, "ε2": 13}, "dip_in_reflectance": {"wavelength_nm": 420, "reflectance_percent": 34}, "interband_ε2": {"0.5 eV": 95, "0.75 eV": 55, "1 eV": 28, "1.25 eV": 19, "1.5 eV": 17, "2 eV": 12, "3 eV": 8.2, "5 eV": 6.1}, "plasmonic_quality_−ε1/ε2_at_633_nm": 0.62, "colour_CIELAB": {"L*": 80, "a*": -3, "b*": 21, "C*": 21}, "sunlight_absorbed_by_an_opaque_piece_percent": 36, "daylight_through_a_10_nm_film_percent": 39, "width_of_hyperbolic_range_eV": 0.0, "absorption_of_a_small_sphere_in_water_um2_per_um3": {"400 to 700 nm": 26, "700 to 1350 nm": 5.1}, "mean_interband_ε2_from_800_to_2500_nm": 37}, "structure": {"cell": {"a": 2.999, "c": 16.24}, "sites": [["Ti", "1a", 0, 0, 0], ["Pd", "2g", 0, 0, 0.2109], ["Pd", "2g", 0, 0, 0.4031], ["Al", "1d", 0.5, 0.5, 0.5], ["Al", "2h", 0.5, 0.5, 0.1142], ["Al", "2h", 0.5, 0.5, 0.307]], "relaxed_in": "r²SCAN", "starting_structure": "a calculated one from the Alexandria database"}, "ground_state": {"method": "r²SCAN", "program": "dft", "energy_above_hull_meV_per_atom": 32, "magnetic_order": "none"}, "notes_on_the_results": {"notes": ["The free electrons' plasma energy is 5.21 eV (5.4 across c and 4.9 along c). The mean ε₁ first rises through zero at 2.67 eV, but with an ε₂ of 7.3 that is too damped to count as a plasmon. The lowest zero that is sharp, or has little loss, is the plasmon at 17.77 eV.", "Up to 8 eV, the mean ε₂ of the transitions between bands has a local peak of 11 at 3.9 eV. It is already over 1 at 0.3 eV, the lowest energy that is looked at, so no onset is given. A clear window, in which it stays under 1 just above the plasmon, is looked for only where the plasmon lies under 5 eV.", "At 633 nm, depending on the polarisation, it reflects 61% across c and 64% along c, a contrast of 2 points by the unrounded values.", "Between 0.5 and 5 eV, a small sphere of it in water absorbs with its most prominent peak at 2.47 eV, where its cross-section for each volume is 38 μm² per μm³ and ε is −1.6 + 6.1i for the polarisation that absorbs most. By 5 eV that cross-section has risen further, to 69. The sphere's plasmon needs ε₁ near −3.5 and a small ε₂.", "From 5.21 eV to 5.79 eV, ε₁ is negative for one polarisation and positive for another, and that is the widest of several such stretches. But to count as hyperbolic it has to be larger in size than ε₂ in both, and no such range is 0.05 eV wide. Within that stretch it comes nearest at 5.52 eV, where ε is 0.98 + 7.0i across c and −0.68 + 6.1i along c."]}, "run_times": {"this_property": ["r²SCAN single point with independent-particle optics (10 atoms, 400 k-points, 123 bands, k·p interpolation between the k-points): 56 s on 4 vCPUs (AMD EPYC)."]}}